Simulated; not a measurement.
{"formula": "Mg2Rh4InSn", "space_group": "P4/mmm", "property": "plasma frequency and Fermi velocity", "method": {"name": "r²SCAN", "program": "The DFT code and BoltzTraP2 26.3.1", "known_error": "In our tests on 28 metals, its plasma frequencies missed the measured ones by 13% in the median and were mostly too high, most of all in the magnets Fe and FeSn, at 1.7 and 2.6 times the measured."}, "notes": ["BoltzTraP2 interpolated the bands from 396 irreducible k-points. The sums over the Fermi surface are at 300 K, without spin–orbit coupling. The plasma frequency is Drude's, unscreened. All electrons are taken to have one mean free path λ, which isn't calculated. Correlations that make electrons heavier are left out."], "values": {"plasma_frequency_eV": 4.45, "rms_fermi_velocity_1e5_m_per_s": 7.89, "resistivity_times_mean_free_path_1e-16_ohm_m2": 23.2, "lowest_plasma_frequency_eV": 4.43, "highest_plasma_frequency_eV": 4.47, "resistivity_times_mean_free_path_along_best_axis_1e-16_ohm_m2": 23.2, "resistivity_times_mean_free_path_along_worst_axis_1e-16_ohm_m2": 23.3}, "structure": {"cell": {"a": 4.444, "c": 6.287}, "sites": [["Mg", "1a", 0, 0, 0], ["Mg", "1d", 0.5, 0.5, 0.5], ["Rh", "4i", 0, 0.5, 0.2461], ["In", "1b", 0, 0, 0.5], ["Sn", "1c", 0.5, 0.5, 0]], "relaxed_in": "r²SCAN", "starting_structure": "a calculated one from the Open Quantum Materials Database"}, "ground_state": {"method": "r²SCAN", "program": "dft", "energy_above_hull_meV_per_atom": 0, "magnetic_order": "none"}, "notes_on_the_results": {"notes": ["The plasma frequency is 4.47 eV in the ab plane and 4.43 along c, with a root mean square of 4.45. On their own k-mesh, these sums have 0.19 states per eV and atom at the Fermi level.", "The resistivity times λ is 23.3 × 10⁻¹⁶ Ω m² in the ab plane and 23.2 along c, with a harmonic mean of 23.2."]}, "run_times": {"this_property": ["r²SCAN single point with band energies, 2 runs (8 atoms, 392 k-points): 15 s (bands at 168 k-points) and 17 s (bands at 72 k-points) on 4 vCPUs.", "r²SCAN single point with band energies, 3 runs (8 atoms, 392 k-points): from 10 s (bands at 396 k-points) to 11 s (bands at 320 k-points) on 16 vCPUs (AMD EPYC), summing to 31 s.", "BoltzTraP2, band interpolation and Boltzmann transport, 3 runs (8 atoms, 6 bands): from 11 s (72 irreducible k-points) to 12 s (396 irreducible k-points) on 4 vCPUs (AMD EPYC), summing to 35 s.", "Together these used 13 vCPU-minutes."]}}